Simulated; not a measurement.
{"material": "NiGa on GaN(000-1)", "family": "contacts to nitride semiconductors", "design": {"semiconductor": "GaN", "face": "(000-1)", "contact": "NiGa"}, "name": "NiGa on GaN(000-1)", "semiconductor": "GaN", "semiconductor_face": "(000-1)", "contact": "NiGa", "contact_structure": "CsCl type", "contact_space_group": "Pm-3m", "spin": "none, so any magnetic order is left out", "terminating_element": null, "segregated_element": null, "method": "Periodic cells of alternating semiconductor and contact, each with two interfaces and its own orientation of the contact, which takes the strain. The learned potential PET-MAD chose each cell's endings and arrangement. Our DFT code then relaxed all but the semiconductor's middle in r²SCAN (PAW, 480 eV). A barrier joins r²SCAN's Fermi level to the bulk's HSE06 band edges through the electrostatic potential in that middle, with spin–orbit coupling in the valence edge. It is the named face's, and the interface energy is the mean of that face's and the opposite one's. The interface energy is against the bulk semiconductor and the strained contact, whose strain energy is the learned potential's, at the chemical potentials given, which are in the middle of any range that is left free, and against the pure element for any added atoms. That with no reservoir has each cell at the potentials that favour it least, of those that the two crystals allow. A relaxation has settled once its forces are under 0.12 eV/Å and the next step promises under 0.03 eV, or once they are under 0.35 eV/Å and two steps have gained under 0.03 eV.", "check_against_measurements": {"summary": "This method failed its comparison with measurements on such contacts. Against published electron barriers of 13 contacts on GaN and AlN, it was 1.16 eV off (root mean square), though studies of n-type and p-type layers differ by more than that among themselves. Within one study, the difference between two contacts was 1.00 eV off, which is worse than the 0.42 eV of predicting none. AlGaN₂, BN, most compounds and interface energies are unchecked. That comparison came before the search was made to favour stoichiometric faces, and a rerun of most of its cases was still worse than predicting none. The calculated gaps of GaN and AlN are 3.15 and 5.61 eV, against a measured 3.43 (Liu et al., MRS Proceedings) and 6.02 (Physical Review B 82, 075208, 2010). So these values are this method's, and aren't known to be a real contact's.", "properties": {}}, "notes": ["on this polar face the barrier is rough, as the potential's slope in the semiconductor's middle is followed in a straight line to the face", "every interface is clean and at 0 K; the search lets the outer 3 to 4 Å of each crystal mix, which for a reactive metal can take up most or all of the contact, as that may be only 11 Å thick", "the search is short and can miss the lowest arrangement, and the barriers have no image lowering or band bending", "the k-mesh is shifted to leave out the zone's centre, so states at a band's very edge aren't sampled; a negative barrier means that the Fermi level lies in the band, and its size is rough", "VASP supplied the band edges' small steps from the k-mesh to the true extrema, and the spin–orbit shift", "in choosing the cells, any more or less N than a stoichiometric face has was priced at whichever end of the semiconductor's range of chemical potentials favours it least", "the search could add or remove outer atoms, so the element that meets the contact needn't be the one that usually ends this face"], "electron_barrier_eV": 0.64, "hole_barrier_eV": 2.51, "hse06_band_gap_eV": 3.15, "interface_energy_J_per_m2": 1.18, "interface_energy_with_no_reservoir_J_per_m2": 1.43, "values_are": "means over the cells", "cells_without_a_result": 0, "barrier_standard_error_eV": 0.16, "barrier_standard_error_is": "from the 0.27 eV by which such a contact's cells usually scatter", "chemical_potentials_against_the_elements_eV": {"Ga": -0.36, "N": -0.95, "Ni": -0.36}, "cells": [{"contact_face": "(100)", "contact_strains_percent": [-3.1, -4.1], "area_angstrom2": 61.6, "formula": "Ga102N63Ni33", "electron_barrier_eV": 0.65, "hole_barrier_eV": 2.5, "interface_energy_J_per_m2": 1.15, "rough_electron_barrier_at_the_opposite_face_eV": 1.19, "k_mesh": [6, 2, 1], "largest_force_eV_per_angstrom": 0.067, "relaxation_settled": true, "thickest_mixed_layer_angstrom": 0.0, "contact_atoms": 72, "contact_atoms_over_3.6_angstrom_from_the_semiconductors": 56, "structure_from_the_learned_potential": {"lattice_angstrom": [[4.783, 2.761, 0.0], [-7.971, 8.284, 0.0], [0.757, -3.695, 38.231]], "species": ["Ga", "Ga", "Ga", "Ga", "Ga", "Ga", "Ga", "Ga", "Ni", "Ni", "Ni", "Ni", "Ni", "Ni", "Ni", "Ni", "Ga", "Ga", "Ga", "Ga", "Ga", "Ga", "Ga", "Ga", "Ni", "Ga", "Ga", "Ga", "Ga", "Ga", "Ga", "Ga", "N", "N", "N", "N", "N", "N", "N", "Ga", "Ga", "Ga", "Ga", "Ga", "Ga", "Ga", "N", "N", "N", "N", "N", "N", "N", "Ga", "Ga", "Ga", "Ga", "Ga", "Ga", "Ga", "N", "N", "N", "N", "N", "N", "N", "Ga", "Ga", "Ga", "Ga", "Ga", "Ga", "Ga", "N", "N", "N", "N", "N", "N", "N", "Ga", "Ga", "Ga", "Ga", "Ga", "Ga", "Ga", "N", "N", "N", "N", "N", "N", "N", "Ga", "Ga", "Ga", "Ga", "Ga", "Ga", "Ga", "N", "N", "N", "N", "N", "N", "N", "Ga", "Ga", "Ga", "Ga", "Ga", "Ga", "Ga", "N", "N", "N", "N", "N", "N", "N", "Ga", "Ga", "Ga", "Ga", "Ga", "Ga", "Ga", "N", "N", "N", "N", "N", "N", "N", "Ga", "Ga", "Ga", "Ga", "Ga", "Ga", "Ga", "N", "N", "N", "N", "N", "N", "N", "Ga", "Ga", "Ga", "Ga", "Ga", "Ga", "Ga", "Ni", "Ni", "Ni", "Ni", "Ni", "Ni", "Ni", "Ni", "Ga", "Ga", "Ga", "Ga", "Ga", "Ga", "Ga", "Ga", "Ni", "Ni", "Ni", "Ni", "Ni", "Ni", "Ni", "Ni", "Ga", "Ga", "Ga", "Ga", "Ga", "Ga", "Ga", "Ga", "Ni", "Ni", "Ni", "Ni", "Ni", "Ni", "Ni", "Ni"], "cartesian_positions_angstrom": [[0.133, 0.276, -16.404], [-1.645, 8.904, -16.396], [-2.675, 5.164, -16.397], [-1.272, 2.71, -16.404], [-0.285, 6.537, -16.389], [-4.044, 7.525, -16.381], [2.55, 1.676, -16.379], [1.148, 4.105, -16.384], [0.628, 2.186, -14.96], [-3.503, 9.395, -14.905], [-3.174, 3.298, -14.917], [-5.932, 8.019, -14.876], [-0.796, 4.647, -14.887], [3.063, 3.591, -14.868], [-2.159, 7.014, -14.816], [-4.568, 5.656, -14.816], [1.105, 4.112, -13.4], [2.531, 1.643, -13.386], [-1.25, 2.821, -13.367], [0.232, 0.258, -13.358], [-4.076, 7.606, -13.237], [-0.222, 6.455, -13.239], [-1.641, 8.868, -13.226], [-2.7, 5.176, -13.233], [3.057, 3.602, -12.173], [-4.728, 8.25, -10.76], [0.0, 5.581, -10.765], [-3.156, 5.52, -10.726], [-1.577, 8.307, -10.727], [-7.93, 8.246, -10.689], [-1.603, 2.809, -10.692], [1.544, 2.728, -10.617], [3.197, 3.683, -10.05], [-0.013, 3.715, -10.067], [-6.351, 9.171, -10.063], [-4.755, 6.424, -10.048], [-1.594, 6.471, -10.048], [-3.185, 3.679, -10.043], [-3.185, 9.203, -10.04], [-4.775, 6.432, -8.095], [-1.597, 6.449, -8.096], [-3.194, 3.682, -8.089], [-3.187, 9.194, -8.088], [-0.01, 3.697, -8.089], [-6.366, 9.183, -8.087], [3.191, 3.68, -8.061], [1.586, 2.754, -7.484], [-1.594, 2.76, -7.469], [-3.186, 11.04, -7.468], [-0.004, 5.525, -7.462], [-4.779, 8.273, -7.462], [-3.183, 5.518, -7.46], [-1.592, 8.285, -7.459], [-4.78, 8.28, -5.501], [-3.186, 5.523, -5.502], [-1.591, 8.284, -5.502], [-1.595, 2.763, -5.5], [-0.001, 5.525, -5.501], [0.002, -0.003, -5.5], [1.591, 2.759, -5.506], [-6.376, 9.203, -4.878], [-4.781, 6.441, -4.873], [-3.188, 9.203, -4.874], [-3.188, 3.681, -4.875], [-1.594, 6.443, -4.873], [3.187, 3.679, -4.881], [0.0, 3.68, -4.878], [-6.377, 9.204, -2.917], [-4.783, 6.443, -2.917], [-3.188, 9.204, -2.917], [-3.188, 3.682, -2.917], [-1.594, 6.443, -2.917], [3.188, 3.682, -2.917], [0.0, 3.682, -2.917], [-4.783, 8.284, -2.277], [-3.188, 5.522, -2.277], [-1.594, 8.284, -2.277], [-1.594, 2.761, -2.277], [0.0, 5.522, -2.277], [0.0, 0.0, -2.277], [1.594, 2.761, -2.277], [-4.783, 8.284, -0.32], [-3.188, 5.522, -0.32], [-1.594, 8.284, -0.32], [-1.594, 2.761, -0.32], [0.0, 5.522, -0.32], [0.0, 0.0, -0.32], [1.594, 2.761, -0.32], [-6.377, 9.204, 0.32], [-4.783, 6.443, 0.32], [-3.188, 9.204, 0.32], [-3.188, 3.682, 0.32], [-1.594, 6.443, 0.32], [3.188, 3.682, 0.32], [0.0, 3.682, 0.32], [-6.377, 9.204, 2.277], [-4.783, 6.443, 2.277], [-3.188, 9.204, 2.277], [-3.188, 3.682, 2.277], [-1.594, 6.443, 2.277], [3.188, 3.682, 2.277], [0.0, 3.682, 2.277], [-4.783, 8.284, 2.917], [-3.188, 5.522, 2.917], [-1.594, 8.284, 2.917], [-1.594, 2.761, 2.917], [0.0, 5.522, 2.917], [0.0, 0.0, 2.917], [1.594, 2.761, 2.917], [-4.781, 8.286, 4.86], [-3.185, 5.527, 4.864], [-1.595, 8.285, 4.862], [-1.593, 2.765, 4.86], [-0.002, 5.525, 4.862], [0.001, 0.004, 4.86], [1.596, 2.764, 4.86], [-6.375, 9.205, 5.509], [-4.785, 6.444, 5.508], [-3.189, 9.208, 5.513], [-3.191, 3.683, 5.508], [-1.592, 6.446, 5.524], [3.188, 3.686, 5.509], [0.002, 3.683, 5.514], [-3.193, 3.682, 7.443], [-4.788, 6.444, 7.443], [3.186, 3.692, 7.445], [-6.372, 9.203, 7.445], [0.005, 3.682, 7.452], [-3.189, 9.214, 7.452], [-1.592, 6.448, 7.469], [-3.197, 5.521, 8.092], [-1.598, 2.774, 8.099], [-4.776, 8.279, 8.098], [1.602, 2.754, 8.101], [-0.005, 0.016, 8.101], [0.005, 5.516, 8.125], [-1.601, 8.297, 8.125], [-3.212, 5.514, 10.015], [-1.6, 2.794, 10.032], [-4.761, 8.271, 10.031], [1.63, 2.73, 10.036], [-0.014, 0.056, 10.036], [0.03, 5.488, 10.066], [-1.615, 8.336, 10.067], [-1.601, 6.445, 10.626], [3.16, 3.736, 10.699], [-6.349, 9.161, 10.697], [-3.195, 3.702, 10.721], [-4.774, 6.435, 10.72], [0.032, 3.623, 10.711], [-3.229, 9.27, 10.711], [-1.61, 6.438, 12.498], [-6.197, 8.837, 12.637], [2.955, 4.031, 12.639], [0.232, 3.22, 12.629], [-3.481, 9.65, 12.628], [-3.266, 3.798, 12.689], [-4.723, 6.325, 12.688], [2.388, 2.288, 14.127], [-0.017, 0.926, 14.131], [-0.34, 7.169, 14.207], [1.062, 4.713, 14.212], [-6.551, 6.852, 14.207], [-2.864, 5.712, 14.215], [-1.448, 3.273, 14.227], [-4.267, 8.159, 14.223], [-2.311, 7.671, 15.623], [-0.892, 5.212, 15.626], [0.5, 2.802, 15.693], [-3.701, 10.074, 15.693], [-6.106, 8.715, 15.734], [2.898, 4.158, 15.736], [-4.704, 6.286, 15.756], [-3.29, 3.835, 15.76], [-0.005, 0.912, 17.25], [-1.381, 3.324, 17.224], [-2.771, 5.771, 17.184], [-4.185, 8.186, 17.229], [2.388, 2.291, 17.256], [0.984, 4.691, 17.226], [-0.438, 7.119, 17.18], [-1.822, 9.552, 17.226], [-3.688, 10.065, 18.792], [2.882, 4.197, 18.776], [-3.303, 3.863, 18.734], [-4.686, 6.254, 18.745], [-6.085, 8.676, 18.785], [0.491, 2.812, 18.78], [-0.909, 5.241, 18.747], [-2.29, 7.643, 18.76], [-0.005, 0.922, 20.332], [-1.412, 3.343, 20.286], [-2.795, 5.735, 20.309], [-4.185, 8.147, 20.273], [2.378, 2.306, 20.324], [0.98, 4.732, 20.285], [-0.396, 7.129, 20.315], [-1.782, 9.536, 20.324]]}, "structure_relaxed_in_r2scan": {"lattice_angstrom": [[4.783, 2.761, 0.0], [-7.971, 8.284, 0.0], [0.773, -3.688, 38.249]], "species": ["Ga", "Ga", "Ga", "Ga", "Ga", "Ga", "Ga", "Ga", "Ni", "Ni", "Ni", "Ni", "Ni", "Ni", "Ni", "Ni", "Ga", "Ga", "Ga", "Ga", "Ga", "Ga", "Ga", "Ga", "Ni", "Ga", "Ga", "Ga", "Ga", "Ga", "Ga", "Ga", "N", "N", "N", "N", "N", "N", "N", "Ga", "Ga", "Ga", "Ga", "Ga", "Ga", "Ga", "N", "N", "N", "N", "N", "N", "N", "Ga", "Ga", "Ga", "Ga", "Ga", "Ga", "Ga", "N", "N", "N", "N", "N", "N", "N", "Ga", "Ga", "Ga", "Ga", "Ga", "Ga", "Ga", "N", "N", "N", "N", "N", "N", "N", "Ga", "Ga", "Ga", "Ga", "Ga", "Ga", "Ga", "N", "N", "N", "N", "N", "N", "N", "Ga", "Ga", "Ga", "Ga", "Ga", "Ga", "Ga", "N", "N", "N", "N", "N", "N", "N", "Ga", "Ga", "Ga", "Ga", "Ga", "Ga", "Ga", "N", "N", "N", "N", "N", "N", "N", "Ga", "Ga", "Ga", "Ga", "Ga", "Ga", "Ga", "N", "N", "N", "N", "N", "N", "N", "Ga", "Ga", "Ga", "Ga", "Ga", "Ga", "Ga", "N", "N", "N", "N", "N", "N", "N", "Ga", "Ga", "Ga", "Ga", "Ga", "Ga", "Ga", "Ni", "Ni", "Ni", "Ni", "Ni", "Ni", "Ni", "Ni", "Ga", "Ga", "Ga", "Ga", "Ga", "Ga", "Ga", "Ga", "Ni", "Ni", "Ni", "Ni", "Ni", "Ni", "Ni", "Ni", "Ga", "Ga", "Ga", "Ga", "Ga", "Ga", "Ga", "Ga", "Ni", "Ni", "Ni", "Ni", "Ni", "Ni", "Ni", "Ni"], "cartesian_positions_angstrom": [[0.11, 0.262, -16.414], [-1.664, 8.887, -16.391], [-2.701, 5.161, -16.396], [-1.299, 2.699, -16.418], [-0.31, 6.531, -16.386], [-4.063, 7.511, -16.372], [2.532, 1.674, -16.379], [1.134, 4.094, -16.389], [0.597, 2.171, -14.98], [-3.518, 9.378, -14.908], [-3.199, 3.297, -14.926], [-5.964, 8.015, -14.882], [-0.818, 4.623, -14.9], [3.055, 3.587, -14.874], [-2.178, 6.99, -14.807], [-4.598, 5.652, -14.806], [1.09, 4.099, -13.427], [2.508, 1.643, -13.404], [-1.285, 2.819, -13.374], [0.21, 0.232, -13.365], [-4.115, 7.605, -13.239], [-0.244, 6.419, -13.243], [-1.667, 8.833, -13.23], [-2.74, 5.169, -13.239], [3.043, 3.597, -12.188], [-4.696, 8.245, -10.78], [0.014, 5.613, -10.786], [-3.128, 5.518, -10.75], [-1.564, 8.332, -10.752], [-7.929, 8.262, -10.714], [-1.589, 2.806, -10.717], [1.558, 2.734, -10.633], [3.211, 3.692, -10.037], [-0.002, 3.731, -10.077], [-6.333, 9.171, -10.072], [-4.73, 6.426, -10.047], [-1.58, 6.491, -10.048], [-3.163, 3.686, -10.035], [-3.169, 9.22, -10.035], [-4.76, 6.437, -8.109], [-1.587, 6.462, -8.11], [-3.18, 3.687, -8.1], [-3.178, 9.205, -8.099], [-0.001, 3.705, -8.11], [-6.355, 9.188, -8.107], [3.2, 3.687, -8.076], [1.596, 2.76, -7.479], [-1.581, 2.765, -7.46], [-3.178, 11.052, -7.459], [0.006, 5.532, -7.458], [-4.769, 8.281, -7.457], [-3.169, 5.524, -7.454], [-1.582, 8.297, -7.454], [-4.774, 8.282, -5.509], [-3.18, 5.526, -5.51], [-1.585, 8.287, -5.51], [-1.589, 2.766, -5.507], [0.003, 5.529, -5.51], [0.007, 0.0, -5.507], [1.596, 2.761, -5.516], [-6.371, 9.206, -4.87], [-4.776, 6.444, -4.863], [-3.182, 9.206, -4.866], [-3.183, 3.684, -4.866], [-1.589, 6.446, -4.863], [3.191, 3.683, -4.873], [0.006, 3.685, -4.87], [-6.377, 9.204, -2.917], [-4.783, 6.443, -2.917], [-3.188, 9.204, -2.917], [-3.188, 3.682, -2.917], [-1.594, 6.443, -2.917], [3.188, 3.682, -2.917], [0.0, 3.682, -2.917], [-4.783, 8.284, -2.277], [-3.188, 5.522, -2.277], [-1.594, 8.284, -2.277], [-1.594, 2.761, -2.277], [0.0, 5.522, -2.277], [0.0, 0.0, -2.277], [1.594, 2.761, -2.277], [-4.783, 8.284, -0.32], [-3.188, 5.522, -0.32], [-1.594, 8.284, -0.32], [-1.594, 2.761, -0.32], [0.0, 5.522, -0.32], [0.0, 0.0, -0.32], [1.594, 2.761, -0.32], [-6.377, 9.204, 0.32], [-4.783, 6.443, 0.32], [-3.188, 9.204, 0.32], [-3.188, 3.682, 0.32], [-1.594, 6.443, 0.32], [3.188, 3.682, 0.32], [0.0, 3.682, 0.32], [-6.377, 9.204, 2.277], [-4.783, 6.443, 2.277], [-3.188, 9.204, 2.277], [-3.188, 3.682, 2.277], [-1.594, 6.443, 2.277], [3.188, 3.682, 2.277], [0.0, 3.682, 2.277], [-4.783, 8.284, 2.917], [-3.188, 5.522, 2.917], [-1.594, 8.284, 2.917], [-1.594, 2.761, 2.917], [0.0, 5.522, 2.917], [0.0, 0.0, 2.917], [1.594, 2.761, 2.917], [-4.782, 8.285, 4.867], [-3.187, 5.524, 4.871], [-1.594, 8.283, 4.868], [-1.594, 2.764, 4.867], [-0.002, 5.525, 4.868], [-0.001, 0.001, 4.867], [1.594, 2.762, 4.867], [-6.376, 9.204, 5.503], [-4.784, 6.443, 5.504], [-3.187, 9.206, 5.506], [-3.19, 3.682, 5.504], [-1.593, 6.445, 5.521], [3.187, 3.685, 5.502], [0.001, 3.684, 5.507], [-3.194, 3.68, 7.452], [-4.788, 6.442, 7.452], [3.185, 3.692, 7.452], [-6.372, 9.201, 7.453], [0.006, 3.68, 7.46], [-3.19, 9.214, 7.458], [-1.59, 6.448, 7.481], [-3.195, 5.521, 8.081], [-1.597, 2.775, 8.091], [-4.775, 8.278, 8.088], [1.603, 2.753, 8.094], [-0.006, 0.016, 8.092], [0.006, 5.512, 8.12], [-1.603, 8.298, 8.117], [-3.21, 5.512, 10.023], [-1.598, 2.795, 10.043], [-4.759, 8.268, 10.039], [1.629, 2.73, 10.046], [-0.014, 0.051, 10.044], [0.033, 5.49, 10.084], [-1.611, 8.335, 10.08], [-1.6, 6.444, 10.618], [3.161, 3.737, 10.684], [-6.347, 9.157, 10.677], [-3.191, 3.704, 10.718], [-4.768, 6.434, 10.711], [0.034, 3.623, 10.707], [-3.227, 9.267, 10.705], [-1.616, 6.449, 12.514], [-6.201, 8.842, 12.633], [2.962, 4.029, 12.642], [0.241, 3.217, 12.647], [-3.483, 9.661, 12.643], [-3.261, 3.808, 12.7], [-4.719, 6.32, 12.691], [2.381, 2.286, 14.11], [-0.017, 0.917, 14.124], [-0.336, 7.18, 14.217], [1.062, 4.723, 14.211], [-6.544, 6.854, 14.199], [-2.882, 5.711, 14.222], [-1.454, 3.265, 14.226], [-4.279, 8.156, 14.216], [-2.32, 7.679, 15.621], [-0.896, 5.209, 15.62], [0.505, 2.795, 15.694], [-3.709, 10.077, 15.693], [-6.112, 8.719, 15.741], [2.896, 4.143, 15.735], [-4.713, 6.294, 15.767], [-3.291, 3.833, 15.764], [-0.011, 0.909, 17.265], [-1.379, 3.312, 17.214], [-2.776, 5.774, 17.173], [-4.192, 8.194, 17.247], [2.386, 2.286, 17.285], [0.98, 4.688, 17.222], [-0.445, 7.12, 17.165], [-1.834, 9.556, 17.241], [-3.692, 10.069, 18.811], [2.874, 4.199, 18.787], [-3.307, 3.864, 18.734], [-4.687, 6.243, 18.752], [-6.094, 8.675, 18.803], [0.485, 2.816, 18.79], [-0.916, 5.24, 18.749], [-2.285, 7.632, 18.767], [-0.013, 0.928, 20.358], [-1.42, 3.345, 20.3], [-2.796, 5.725, 20.336], [-4.183, 8.139, 20.269], [2.368, 2.312, 20.344], [0.971, 4.736, 20.299], [-0.394, 7.123, 20.347], [-1.786, 9.526, 20.336]]}}, {"contact_face": "(100)", "contact_strains_percent": [0.6, -6.1], "area_angstrom2": 70.4, "formula": "Ga116N72Ni37", "electron_barrier_eV": 0.66, "hole_barrier_eV": 2.49, "interface_energy_J_per_m2": 1.12, "rough_electron_barrier_at_the_opposite_face_eV": 1.24, "k_mesh": [4, 2, 1], "largest_force_eV_per_angstrom": 0.099, "relaxation_settled": true, "thickest_mixed_layer_angstrom": 0.0, "contact_atoms": 81, "contact_atoms_over_3.6_angstrom_from_the_semiconductors": 63, "structure_from_the_learned_potential": {"lattice_angstrom": [[-3.188, 5.523, 0.0], [-7.971, -8.284, 0.0], [2.736, 2.391, 38.115]], "species": ["Ga", "Ga", "Ga", "Ga", "Ga", "Ga", "Ga", "Ga", "Ga", "Ni", "Ni", "Ni", "Ni", "Ni", "Ni", "Ni", "Ni", "Ni", "Ga", "Ga", "Ga", "Ga", "Ga", "Ga", "Ga", "Ga", "Ga", "Ni", "Ga", "Ga", "Ga", "Ga", "Ga", "Ga", "Ga", "Ga", "N", "N", "N", "N", "N", "N", "N", "N", "Ga", "Ga", "Ga", "Ga", "Ga", "Ga", "Ga", "Ga", "N", "N", "N", "N", "N", "N", "N", "N", "Ga", "Ga", "Ga", "Ga", "Ga", "Ga", "Ga", "Ga", "N", "N", "N", "N", "N", "N", "N", "N", "Ga", "Ga", "Ga", "Ga", "Ga", "Ga", "Ga", "Ga", "N", "N", "N", "N", "N", "N", "N", "N", "Ga", "Ga", "Ga", "Ga", "Ga", "Ga", "Ga", "Ga", "N", "N", "N", "N", "N", "N", "N", "N", "Ga", "Ga", "Ga", "Ga", "Ga", "Ga", "Ga", "Ga", "N", "N", "N", "N", "N", "N", "N", "N", "Ga", "Ga", "Ga", "Ga", "Ga", "Ga", "Ga", "Ga", "N", "N", "N", "N", "N", "N", "N", "N", "Ga", "Ga", "Ga", "Ga", "Ga", "Ga", "Ga", "Ga", "N", "N", "N", "N", "N", "N", "N", "N", "Ga", "Ga", "Ga", "Ga", "Ga", "Ga", "Ga", "Ga", "N", "N", "N", "N", "N", "N", "N", "N", "Ga", "Ga", "Ga", "Ga", "Ga", "Ga", "Ga", "Ga", "Ni", "Ni", "Ni", "Ni", "Ni", "Ni", "Ni", "Ni", "Ni", "Ga", "Ga", "Ga", "Ga", "Ga", "Ga", "Ga", "Ga", "Ga", "Ni", "Ni", "Ni", "Ni", "Ni", "Ni", "Ni", "Ni", "Ni", "Ga", "Ga", "Ga", "Ga", "Ga", "Ga", "Ga", "Ga", "Ga", "Ni", "Ni", "Ni", "Ni", "Ni", "Ni", "Ni", "Ni", "Ni"], "cartesian_positions_angstrom": [[-5.175, -2.966, -16.371], [-4.697, 3.431, -16.376], [-6.6, -5.439, -16.363], [-3.792, -0.544, -16.372], [-2.392, 1.911, -16.363], [-8.026, -7.882, -16.36], [-6.059, 0.995, -16.349], [-8.923, -3.856, -16.336], [-7.502, -1.44, -16.323], [-8.494, -5.861, -14.923], [-2.866, 3.882, -14.913], [-4.738, -4.92, -14.898], [-1.954, -0.098, -14.881], [-6.997, -3.439, -14.872], [-9.401, -1.869, -14.827], [-5.585, -1.002, -14.824], [-3.328, -2.534, -14.814], [-4.227, 1.441, -14.804], [-7.45, -1.421, -13.37], [-8.938, -3.921, -13.37], [-8.174, -7.944, -13.367], [-6.633, -5.348, -13.332], [-2.339, 2.031, -13.257], [-6.129, 0.938, -13.23], [-4.696, 3.391, -13.23], [-5.165, -2.959, -13.226], [-3.734, -0.459, -13.22], [-9.412, -1.909, -12.18], [-1.636, 2.729, -10.773], [-6.375, 0.055, -10.748], [-4.789, -2.762, -10.73], [-3.233, -0.027, -10.737], [-4.789, 2.789, -10.731], [-6.373, -5.482, -10.686], [-0.044, -0.023, -10.686], [-7.915, -2.782, -10.596], [-9.574, -1.84, -10.054], [-7.993, -4.63, -10.06], [-1.622, 0.892, -10.063], [-6.362, -1.801, -10.05], [-3.178, 3.683, -10.05], [-4.777, 0.952, -10.049], [-4.794, -4.598, -10.041], [-3.207, -1.86, -10.042], [-1.606, 0.907, -8.1], [-3.186, 3.674, -8.094], [-4.778, 0.929, -8.096], [-3.19, -1.848, -8.091], [-4.779, -4.6, -8.088], [-6.36, -1.826, -8.084], [-7.98, -4.622, -8.085], [-9.565, -1.846, -8.058], [-7.963, -2.77, -7.48], [-0.003, -0.004, -7.471], [-6.377, -5.527, -7.467], [-1.598, 2.748, -7.466], [-3.194, -0.007, -7.463], [-6.374, 0.007, -7.461], [-4.78, 2.764, -7.46], [-4.785, -2.765, -7.457], [-7.967, -2.764, -5.505], [-6.375, 0.004, -5.501], [-4.782, 2.762, -5.502], [-6.375, -5.522, -5.499], [-4.781, -2.761, -5.499], [-3.19, -0.002, -5.504], [-9.566, -5.527, -5.503], [-0.002, -0.003, -5.502], [-9.564, -1.844, -4.88], [-4.784, -4.603, -4.874], [-3.189, -1.842, -4.873], [-7.972, -4.604, -4.878], [-6.378, -1.841, -4.876], [-4.782, 0.921, -4.873], [-3.187, 3.68, -4.875], [-1.594, 0.918, -4.875], [-9.565, -1.841, -2.917], [-4.783, -4.602, -2.917], [-3.188, -1.841, -2.917], [-7.971, -4.602, -2.917], [-6.377, -1.841, -2.917], [-4.783, 0.92, -2.917], [-3.188, 3.682, -2.917], [-1.594, 0.92, -2.917], [-7.971, -2.761, -2.277], [-6.377, 0.0, -2.277], [-4.783, 2.761, -2.277], [-6.377, -5.522, -2.277], [-4.783, -2.761, -2.277], [-3.188, 0.0, -2.277], [-9.565, -5.522, -2.277], [0.0, 0.0, -2.277], [-7.971, -2.761, -0.32], [-6.377, 0.0, -0.32], [-4.783, 2.761, -0.32], [-6.377, -5.522, -0.32], [-4.783, -2.761, -0.32], [-3.188, 0.0, -0.32], [-9.565, -5.522, -0.32], [0.0, 0.0, -0.32], [-9.565, -1.841, 0.32], [-4.783, -4.602, 0.32], [-3.188, -1.841, 0.32], [-7.971, -4.602, 0.32], [-6.377, -1.841, 0.32], [-4.783, 0.92, 0.32], [-3.188, 3.682, 0.32], [-1.594, 0.92, 0.32], [-9.565, -1.841, 2.277], [-4.783, -4.602, 2.277], [-3.188, -1.841, 2.277], [-7.971, -4.602, 2.277], [-6.377, -1.841, 2.277], [-4.783, 0.92, 2.277], [-3.188, 3.682, 2.277], [-1.594, 0.92, 2.277], [-7.971, -2.761, 2.917], [-6.377, 0.0, 2.917], [-4.783, 2.761, 2.917], [-6.377, -5.522, 2.917], [-4.783, -2.761, 2.917], [-3.188, 0.0, 2.917], [-9.565, -5.522, 2.917], [0.0, 0.0, 2.917], [-7.969, -2.758, 4.861], [-6.376, 0.001, 4.861], [-4.785, 2.764, 4.863], [-6.376, -5.52, 4.861], [-4.779, -2.76, 4.863], [-3.186, 0.002, 4.862], [-9.563, -5.518, 4.859], [-0.002, 0.005, 4.86], [-9.566, -1.84, 5.508], [-4.782, -4.603, 5.515], [-3.19, -1.836, 5.523], [-7.969, -4.598, 5.512], [-6.373, -1.839, 5.512], [-4.781, 0.92, 5.508], [-3.189, 3.684, 5.504], [-1.595, 0.927, 5.515], [-3.19, 3.686, 7.438], [-4.779, 0.919, 7.443], [-9.57, -1.843, 7.444], [-6.368, -1.837, 7.449], [-7.966, -4.59, 7.449], [-4.783, -4.61, 7.454], [-1.596, 0.937, 7.454], [-3.193, -1.836, 7.466], [-4.781, 2.758, 8.087], [-0.011, -0.002, 8.094], [-7.966, -2.744, 8.098], [-6.369, 0.003, 8.108], [-9.563, -5.499, 8.108], [-6.385, -5.532, 8.103], [-4.786, -2.775, 8.12], [-3.184, 0.013, 8.125], [-4.775, 2.745, 10.01], [-0.032, -0.013, 10.025], [-7.955, -2.714, 10.032], [-6.362, 0.007, 10.044], [-6.412, -5.562, 10.039], [-9.55, -5.449, 10.046], [-4.804, -2.806, 10.06], [-3.17, 0.051, 10.067], [-3.186, -1.84, 10.628], [-9.598, -1.898, 10.694], [-3.22, 3.67, 10.704], [-7.933, -4.536, 10.697], [-6.345, -1.815, 10.713], [-1.56, 0.998, 10.706], [-4.781, 0.932, 10.727], [-4.808, -4.676, 10.71], [-3.179, -1.851, 12.502], [-1.304, 1.352, 12.62], [-9.783, -2.26, 12.629], [-7.696, -4.203, 12.629], [-5.023, -5.065, 12.627], [-3.342, 3.497, 12.663], [-6.183, -1.65, 12.668], [-4.768, 0.936, 12.698], [-7.164, -5.988, 14.099], [-9.466, -4.449, 14.14], [-8.031, -1.94, 14.143], [-5.838, -3.505, 14.185], [-4.402, -0.994, 14.194], [-0.505, -0.17, 14.201], [-5.13, 2.873, 14.205], [-2.941, 1.455, 14.239], [-6.585, 0.433, 14.254], [-2.446, -0.585, 15.593], [-3.901, -3.063, 15.591], [-8.99, -6.423, 15.67], [-5.323, -5.508, 15.669], [-7.629, -3.986, 15.694], [-9.867, -2.426, 15.702], [-6.208, -1.541, 15.728], [-3.316, 3.411, 15.738], [-4.762, 0.935, 15.757], [-0.6, -0.122, 17.178], [-9.435, -4.426, 17.235], [-7.152, -5.96, 17.216], [-5.243, 2.95, 17.141], [-2.874, 1.398, 17.189], [-6.656, 0.473, 17.193], [-4.296, -1.085, 17.143], [-8.051, -1.973, 17.228], [-5.74, -3.522, 17.174], [-9.013, -6.433, 18.728], [-9.904, -2.432, 18.731], [-7.58, -3.959, 18.742], [-2.471, -0.607, 18.695], [-3.369, 3.382, 18.694], [-3.88, -3.041, 18.71], [-4.763, 0.938, 18.684], [-8.487, 0.031, 18.74], [-6.165, -1.512, 18.715], [-0.609, -0.157, 20.213], [-9.473, -4.445, 20.212], [-7.157, -5.96, 20.258], [-5.199, 2.931, 20.249], [-2.924, 1.385, 20.229], [-6.604, 0.495, 20.212], [-4.322, -1.041, 20.258], [-8.037, -1.962, 20.254], [-5.734, -3.479, 20.27]]}, "structure_relaxed_in_r2scan": {"lattice_angstrom": [[-3.188, 5.523, 0.0], [-7.971, -8.284, 0.0], [2.707, 2.403, 38.073]], "species": ["Ga", "Ga", "Ga", "Ga", "Ga", "Ga", "Ga", "Ga", "Ga", "Ni", "Ni", "Ni", "Ni", "Ni", "Ni", "Ni", "Ni", "Ni", "Ga", "Ga", "Ga", "Ga", "Ga", "Ga", "Ga", "Ga", "Ga", "Ni", "Ga", "Ga", "Ga", "Ga", "Ga", "Ga", "Ga", "Ga", "N", "N", "N", "N", "N", "N", "N", "N", "Ga", "Ga", "Ga", "Ga", "Ga", "Ga", "Ga", "Ga", "N", "N", "N", "N", "N", "N", "N", "N", "Ga", "Ga", "Ga", "Ga", "Ga", "Ga", "Ga", "Ga", "N", "N", "N", "N", "N", "N", "N", "N", "Ga", "Ga", "Ga", "Ga", "Ga", "Ga", "Ga", "Ga", "N", "N", "N", "N", "N", "N", "N", "N", "Ga", "Ga", "Ga", "Ga", "Ga", "Ga", "Ga", "Ga", "N", "N", "N", "N", "N", "N", "N", "N", "Ga", "Ga", "Ga", "Ga", "Ga", "Ga", "Ga", "Ga", "N", "N", "N", "N", "N", "N", "N", "N", "Ga", "Ga", "Ga", "Ga", "Ga", "Ga", "Ga", "Ga", "N", "N", "N", "N", "N", "N", "N", "N", "Ga", "Ga", "Ga", "Ga", "Ga", "Ga", "Ga", "Ga", "N", "N", "N", "N", "N", "N", "N", "N", "Ga", "Ga", "Ga", "Ga", "Ga", "Ga", "Ga", "Ga", "N", "N", "N", "N", "N", "N", "N", "N", "Ga", "Ga", "Ga", "Ga", "Ga", "Ga", "Ga", "Ga", "Ni", "Ni", "Ni", "Ni", "Ni", "Ni", "Ni", "Ni", "Ni", "Ga", "Ga", "Ga", "Ga", "Ga", "Ga", "Ga", "Ga", "Ga", "Ni", "Ni", "Ni", "Ni", "Ni", "Ni", "Ni", "Ni", "Ni", "Ga", "Ga", "Ga", "Ga", "Ga", "Ga", "Ga", "Ga", "Ga", "Ni", "Ni", "Ni", "Ni", "Ni", "Ni", "Ni", "Ni", "Ni"], "cartesian_positions_angstrom": [[-5.15, -2.974, -16.346], [-4.657, 3.4, -16.367], [-6.554, -5.458, -16.365], [-3.77, -0.566, -16.359], [-2.355, 1.89, -16.361], [-7.973, -7.871, -16.374], [-6.026, 0.96, -16.326], [-8.889, -3.83, -16.33], [-7.485, -1.449, -16.3], [-8.442, -5.833, -14.948], [-2.817, 3.874, -14.936], [-4.718, -4.919, -14.898], [-1.898, -0.123, -14.923], [-6.978, -3.459, -14.858], [-9.39, -1.862, -14.796], [-5.554, -1.047, -14.809], [-3.29, -2.563, -14.821], [-4.194, 1.409, -14.799], [-7.424, -1.445, -13.348], [-8.912, -3.931, -13.351], [-8.161, -7.978, -13.364], [-6.588, -5.354, -13.326], [-2.279, 2.014, -13.286], [-6.098, 0.89, -13.24], [-4.65, 3.335, -13.251], [-5.11, -2.972, -13.236], [-3.655, -0.469, -13.232], [-9.411, -1.913, -12.179], [-1.655, 2.732, -10.798], [-6.387, 0.077, -10.77], [-4.807, -2.763, -10.76], [-3.257, -0.032, -10.774], [-4.798, 2.811, -10.756], [-6.387, -5.486, -10.705], [-0.046, -0.001, -10.707], [-7.93, -2.773, -10.616], [-9.583, -1.832, -10.03], [-8.005, -4.626, -10.062], [-1.641, 0.897, -10.071], [-6.37, -1.79, -10.055], [-3.189, 3.699, -10.051], [-4.787, 0.968, -10.056], [-4.809, -4.593, -10.036], [-3.223, -1.858, -10.044], [-1.615, 0.911, -8.121], [-3.191, 3.683, -8.109], [-4.783, 0.938, -8.116], [-3.198, -1.845, -8.11], [-4.786, -4.597, -8.1], [-6.366, -1.818, -8.103], [-7.985, -4.619, -8.102], [-9.57, -1.841, -8.071], [-7.967, -2.765, -7.472], [-0.008, 0.004, -7.463], [-6.383, -5.523, -7.456], [-1.604, 2.752, -7.462], [-3.201, -0.002, -7.46], [-6.377, 0.014, -7.456], [-4.785, 2.772, -7.456], [-4.791, -2.759, -7.451], [-7.97, -2.763, -5.514], [-6.378, 0.005, -5.51], [-4.787, 2.763, -5.512], [-6.38, -5.522, -5.506], [-4.786, -2.76, -5.508], [-3.195, -0.001, -5.515], [-9.572, -5.527, -5.513], [-0.008, -0.001, -5.511], [-9.568, -1.843, -4.871], [-4.787, -4.602, -4.865], [-3.192, -1.84, -4.865], [-7.976, -4.603, -4.869], [-6.382, -1.839, -4.867], [-4.785, 0.923, -4.865], [-3.19, 3.682, -4.867], [-1.599, 0.919, -4.866], [-9.565, -1.841, -2.917], [-4.783, -4.602, -2.917], [-3.188, -1.841, -2.917], [-7.971, -4.602, -2.917], [-6.377, -1.841, -2.917], [-4.783, 0.92, -2.917], [-3.188, 3.682, -2.917], [-1.594, 0.92, -2.917], [-7.971, -2.761, -2.277], [-6.377, 0.0, -2.277], [-4.783, 2.761, -2.277], [-6.377, -5.522, -2.277], [-4.783, -2.761, -2.277], [-3.188, 0.0, -2.277], [-9.565, -5.522, -2.277], [0.0, 0.0, -2.277], [-7.971, -2.761, -0.32], [-6.377, 0.0, -0.32], [-4.783, 2.761, -0.32], [-6.377, -5.522, -0.32], [-4.783, -2.761, -0.32], [-3.188, 0.0, -0.32], [-9.565, -5.522, -0.32], [0.0, 0.0, -0.32], [-9.565, -1.841, 0.32], [-4.783, -4.602, 0.32], [-3.188, -1.841, 0.32], [-7.971, -4.602, 0.32], [-6.377, -1.841, 0.32], [-4.783, 0.92, 0.32], [-3.188, 3.682, 0.32], [-1.594, 0.92, 0.32], [-9.565, -1.841, 2.277], [-4.783, -4.602, 2.277], [-3.188, -1.841, 2.277], [-7.971, -4.602, 2.277], [-6.377, -1.841, 2.277], [-4.783, 0.92, 2.277], [-3.188, 3.682, 2.277], [-1.594, 0.92, 2.277], [-7.971, -2.761, 2.917], [-6.377, 0.0, 2.917], [-4.783, 2.761, 2.917], [-6.377, -5.522, 2.917], [-4.783, -2.761, 2.917], [-3.188, 0.0, 2.917], [-9.565, -5.522, 2.917], [0.0, 0.0, 2.917], [-7.971, -2.758, 4.868], [-6.378, 0.001, 4.868], [-4.787, 2.763, 4.87], [-6.379, -5.521, 4.868], [-4.782, -2.761, 4.87], [-3.189, 0.001, 4.869], [-9.566, -5.519, 4.867], [-0.005, 0.003, 4.868], [-9.569, -1.841, 5.503], [-4.784, -4.603, 5.509], [-3.191, -1.837, 5.52], [-7.972, -4.598, 5.506], [-6.375, -1.839, 5.507], [-4.782, 0.92, 5.506], [-3.191, 3.683, 5.501], [-1.598, 0.926, 5.511], [-3.191, 3.686, 7.449], [-4.778, 0.921, 7.455], [-9.572, -1.843, 7.453], [-6.368, -1.834, 7.459], [-7.968, -4.588, 7.458], [-4.785, -4.608, 7.462], [-1.598, 0.938, 7.466], [-3.193, -1.834, 7.48], [-4.781, 2.759, 8.085], [-0.013, -0.002, 8.086], [-7.966, -2.741, 8.086], [-6.37, 0.008, 8.098], [-9.562, -5.498, 8.103], [-6.386, -5.53, 8.092], [-4.786, -2.773, 8.112], [-3.184, 0.014, 8.125], [-4.781, 2.746, 10.028], [-0.039, -0.016, 10.037], [-7.96, -2.713, 10.038], [-6.368, 0.012, 10.053], [-6.415, -5.558, 10.046], [-9.555, -5.452, 10.061], [-4.81, -2.803, 10.071], [-3.179, 0.049, 10.091], [-3.192, -1.842, 10.625], [-9.603, -1.896, 10.67], [-3.223, 3.669, 10.7], [-7.937, -4.533, 10.682], [-6.35, -1.809, 10.696], [-1.564, 0.995, 10.703], [-4.789, 0.934, 10.728], [-4.813, -4.671, 10.699], [-3.198, -1.868, 12.527], [-1.303, 1.348, 12.642], [-9.79, -2.222, 12.622], [-7.696, -4.197, 12.63], [-5.037, -5.057, 12.642], [-3.333, 3.5, 12.677], [-6.191, -1.636, 12.662], [-4.78, 0.945, 12.713], [-7.13, -5.965, 14.092], [-9.45, -4.42, 14.146], [-8.025, -1.984, 14.11], [-5.826, -3.476, 14.176], [-4.424, -0.975, 14.202], [-0.469, -0.173, 14.199], [-5.117, 2.856, 14.21], [-2.949, 1.475, 14.239], [-6.59, 0.398, 14.253], [-2.436, -0.574, 15.532], [-3.903, -3.08, 15.57], [-8.968, -6.399, 15.64], [-5.32, -5.521, 15.675], [-7.613, -3.979, 15.702], [-9.834, -2.406, 15.701], [-6.239, -1.553, 15.737], [-3.291, 3.418, 15.728], [-4.772, 0.938, 15.758], [-0.595, -0.106, 17.11], [-9.428, -4.391, 17.242], [-7.154, -5.965, 17.208], [-5.236, 2.994, 17.061], [-2.849, 1.39, 17.123], [-6.663, 0.449, 17.188], [-4.281, -1.104, 17.06], [-8.054, -1.996, 17.293], [-5.733, -3.518, 17.168], [-9.025, -6.44, 18.718], [-9.927, -2.435, 18.732], [-7.569, -3.976, 18.75], [-2.467, -0.602, 18.658], [-3.376, 3.369, 18.66], [-3.851, -3.023, 18.677], [-4.739, 0.954, 18.632], [-8.495, 0.038, 18.738], [-6.132, -1.502, 18.69], [-0.616, -0.185, 20.216], [-9.49, -4.453, 20.192], [-7.159, -5.989, 20.267], [-5.19, 2.966, 20.254], [-2.938, 1.352, 20.224], [-6.576, 0.512, 20.127], [-4.308, -1.036, 20.255], [-8.02, -1.963, 20.239], [-5.717, -3.426, 20.26]]}}, {"contact_face": "(110)", "contact_strains_percent": [-2.1, -4.1], "area_angstrom2": 44.0, "formula": "Ga73N45Ni25", "electron_barrier_eV": 0.61, "hole_barrier_eV": 2.54, "interface_energy_J_per_m2": 1.26, "rough_electron_barrier_at_the_opposite_face_eV": 1.45, "k_mesh": [6, 4, 1], "largest_force_eV_per_angstrom": 0.08, "relaxation_settled": true, "thickest_mixed_layer_angstrom": 0.0, "contact_atoms": 53, "contact_atoms_over_3.6_angstrom_from_the_semiconductors": 40, "structure_from_the_learned_potential": {"lattice_angstrom": [[4.783, 2.761, 0.0], [-6.377, 5.523, 0.0], [2.504, -3.118, 38.346]], "species": ["Ga", "Ga", "Ga", "Ga", "Ni", "Ni", "Ni", "Ni", "Ni", "Ni", "Ni", "Ni", "Ga", "Ga", "Ga", "Ga", "Ga", "Ga", "Ga", "Ga", "Ga", "N", "N", "N", "N", "N", "Ga", "Ga", "Ga", "Ga", "Ga", "N", "N", "N", "N", "N", "Ga", "Ga", "Ga", "Ga", "Ga", "N", "N", "N", "N", "N", "Ga", "Ga", "Ga", "Ga", "Ga", "N", "N", "N", "N", "N", "Ga", "Ga", "Ga", "Ga", "Ga", "N", "N", "N", "N", "N", "Ga", "Ga", "Ga", "Ga", "Ga", "N", "N", "N", "N", "N", "Ga", "Ga", "Ga", "Ga", "Ga", "N", "N", "N", "N", "N", "Ga", "Ga", "Ga", "Ga", "Ga", "N", "N", "N", "N", "N", "Ga", "Ga", "Ga", "Ga", "Ga", "N", "N", "N", "N", "N", "Ga", "Ga", "Ga", "Ga", "Ni", "Ni", "Ni", "Ni", "Ni", "Ga", "Ga", "Ga", "Ga", "Ni", "Ga", "Ni", "Ga", "Ni", "Ga", "Ni", "Ga", "Ni", "Ga", "Ni", "Ga", "Ni", "Ga", "Ni", "Ga", "Ni", "Ga", "Ni", "Ga", "Ni", "Ga", "Ni", "Ga"], "cartesian_positions_angstrom": [[2.406, 4.132, -15.26], [0.013, 2.752, -15.261], [-4.402, 4.804, -15.227], [-1.948, 6.221, -15.221], [2.22, 1.687, -15.322], [-2.196, 3.814, -15.322], [0.226, 5.144, -15.341], [-0.199, 0.357, -15.339], [-3.183, 5.515, -13.237], [1.248, 3.388, -13.202], [-1.216, 2.132, -13.201], [-0.767, 6.91, -12.955], [3.406, 2.405, -13.155], [-0.986, 4.493, -13.158], [-3.381, 3.096, -13.144], [1.001, 1.031, -13.144], [-3.193, 5.514, -10.78], [1.579, 2.793, -10.752], [-1.569, 2.724, -10.75], [-0.021, 5.554, -10.66], [-1.572, 8.242, -10.658], [1.597, 0.936, -10.073], [-3.169, 3.668, -10.073], [-0.009, 3.699, -10.059], [3.202, 3.658, -10.059], [-1.62, 6.423, -10.007], [-3.181, 3.679, -8.1], [1.599, 0.923, -8.1], [-0.0, 3.68, -8.092], [3.19, 3.676, -8.092], [-1.602, 6.434, -8.056], [0.004, 0.0, -7.465], [0.006, 5.519, -7.465], [1.594, 2.759, -7.469], [-1.592, 2.756, -7.47], [-3.198, 5.513, -7.459], [-3.191, 5.519, -5.5], [-1.593, 2.761, -5.507], [0.004, 5.52, -5.504], [0.001, 0.002, -5.504], [1.596, 2.76, -5.507], [-4.783, 6.443, -4.873], [-3.187, 3.679, -4.873], [-1.594, 6.442, -4.877], [3.188, 3.681, -4.876], [0.001, 3.679, -4.876], [-4.783, 6.443, -2.917], [-3.188, 3.682, -2.917], [-1.594, 6.443, -2.917], [3.188, 3.682, -2.917], [0.0, 3.682, -2.917], [-3.188, 5.522, -2.277], [-1.594, 2.761, -2.277], [0.0, 5.522, -2.277], [0.0, 0.0, -2.277], [1.594, 2.761, -2.277], [-3.188, 5.522, -0.32], [-1.594, 2.761, -0.32], [0.0, 5.522, -0.32], [0.0, 0.0, -0.32], [1.594, 2.761, -0.32], [-4.783, 6.443, 0.32], [-3.188, 3.682, 0.32], [-1.594, 6.443, 0.32], [3.188, 3.682, 0.32], [0.0, 3.682, 0.32], [-4.783, 6.443, 2.277], [-3.188, 3.682, 2.277], [-1.594, 6.443, 2.277], [3.188, 3.682, 2.277], [0.0, 3.682, 2.277], [-3.188, 5.522, 2.917], [-1.594, 2.761, 2.917], [0.0, 5.522, 2.917], [0.0, 0.0, 2.917], [1.594, 2.761, 2.917], [-3.19, 5.524, 4.861], [-1.592, 2.763, 4.861], [0.004, 5.522, 4.862], [-0.001, 0.007, 4.862], [1.594, 2.766, 4.86], [-4.784, 6.451, 5.513], [-3.184, 3.68, 5.513], [-1.594, 6.446, 5.495], [3.185, 3.685, 5.52], [-0.001, 3.68, 5.52], [-1.598, 6.445, 7.425], [-3.179, 3.678, 7.452], [1.593, 0.937, 7.452], [-0.001, 3.68, 7.46], [3.183, 3.688, 7.459], [-3.192, 5.524, 8.077], [4.782, 2.761, 8.083], [-0.004, 5.528, 8.083], [1.591, 2.777, 8.148], [-1.586, 2.756, 8.147], [-1.579, 8.247, 10.003], [-0.029, 5.562, 10.003], [-3.174, 5.537, 10.006], [1.588, 2.803, 10.096], [-1.566, 2.744, 10.095], [1.579, 0.928, 10.649], [-3.194, 3.673, 10.65], [-1.619, 6.434, 10.701], [-0.007, 3.736, 10.763], [3.227, 3.657, 10.764], [-4.64, 6.453, 12.564], [-3.113, 3.81, 12.565], [3.643, 3.055, 12.561], [-0.322, 4.395, 12.561], [-2.104, 6.157, 12.621], [0.728, 5.46, 14.418], [0.304, 0.672, 14.419], [2.723, 2.015, 14.464], [-1.681, 4.12, 14.466], [0.547, 3.046, 14.702], [-1.88, 1.721, 14.702], [-3.868, 5.137, 14.76], [-1.429, 6.544, 14.823], [-0.66, 2.377, 16.825], [3.905, 2.74, 16.694], [-2.673, 5.833, 16.833], [-2.853, 3.417, 16.696], [1.717, 3.782, 16.829], [1.523, 1.361, 16.695], [-5.053, 4.459, 16.856], [-0.468, 4.791, 16.696], [-1.664, 4.114, 18.819], [-1.864, 1.698, 18.906], [2.718, 2.047, 18.816], [-3.855, 5.151, 18.914], [0.725, 5.496, 18.816], [0.526, 3.079, 18.906], [0.33, 0.659, 18.816], [-1.471, 6.528, 18.908], [-2.66, 5.84, 21.002], [-2.86, 3.425, 20.93], [1.72, 3.771, 21.017], [1.519, 1.356, 20.929], [-5.057, 4.466, 20.996], [-0.471, 4.805, 20.931], [-0.67, 2.393, 21.005], [3.913, 2.74, 20.929]]}, "structure_relaxed_in_r2scan": {"lattice_angstrom": [[4.783, 2.761, 0.0], [-6.377, 5.523, 0.0], [2.553, -3.088, 38.4]], "species": ["Ga", "Ga", "Ga", "Ga", "Ni", "Ni", "Ni", "Ni", "Ni", "Ni", "Ni", "Ni", "Ga", "Ga", "Ga", "Ga", "Ga", "Ga", "Ga", "Ga", "Ga", "N", "N", "N", "N", "N", "Ga", "Ga", "Ga", "Ga", "Ga", "N", "N", "N", "N", "N", "Ga", "Ga", "Ga", "Ga", "Ga", "N", "N", "N", "N", "N", "Ga", "Ga", "Ga", "Ga", "Ga", "N", "N", "N", "N", "N", "Ga", "Ga", "Ga", "Ga", "Ga", "N", "N", "N", "N", "N", "Ga", "Ga", "Ga", "Ga", "Ga", "N", "N", "N", "N", "N", "Ga", "Ga", "Ga", "Ga", "Ga", "N", "N", "N", "N", "N", "Ga", "Ga", "Ga", "Ga", "Ga", "N", "N", "N", "N", "N", "Ga", "Ga", "Ga", "Ga", "Ga", "N", "N", "N", "N", "N", "Ga", "Ga", "Ga", "Ga", "Ni", "Ni", "Ni", "Ni", "Ni", "Ga", "Ga", "Ga", "Ga", "Ni", "Ga", "Ni", "Ga", "Ni", "Ga", "Ni", "Ga", "Ni", "Ga", "Ni", "Ga", "Ni", "Ga", "Ni", "Ga", "Ni", "Ga", "Ni", "Ga", "Ni", "Ga", "Ni", "Ga"], "cartesian_positions_angstrom": [[2.354, 4.111, -15.248], [-0.044, 2.728, -15.239], [-4.48, 4.768, -15.199], [-1.982, 6.212, -15.208], [2.172, 1.641, -15.352], [-2.267, 3.81, -15.348], [0.176, 5.096, -15.373], [-0.271, 0.354, -15.39], [-3.227, 5.502, -13.231], [1.208, 3.363, -13.176], [-1.274, 2.125, -13.176], [-0.827, 6.89, -12.848], [3.369, 2.388, -13.176], [-1.03, 4.485, -13.171], [-3.458, 3.071, -13.17], [0.93, 0.996, -13.179], [-3.18, 5.525, -10.786], [1.589, 2.799, -10.776], [-1.563, 2.735, -10.776], [-0.017, 5.569, -10.689], [-1.56, 8.244, -10.689], [1.608, 0.944, -10.07], [-3.16, 3.679, -10.069], [-0.0, 3.709, -10.062], [3.215, 3.665, -10.063], [-1.612, 6.431, -9.99], [-3.172, 3.685, -8.116], [1.607, 0.93, -8.116], [0.008, 3.688, -8.112], [3.2, 3.682, -8.112], [-1.592, 6.442, -8.063], [0.012, 0.01, -7.454], [0.016, 5.526, -7.454], [1.603, 2.768, -7.464], [-1.583, 2.762, -7.464], [-3.191, 5.52, -7.45], [-3.189, 5.521, -5.506], [-1.589, 2.762, -5.515], [0.008, 5.523, -5.509], [0.005, 0.006, -5.509], [1.599, 2.764, -5.515], [-4.779, 6.447, -4.862], [-3.182, 3.682, -4.862], [-1.591, 6.444, -4.867], [3.191, 3.684, -4.865], [0.004, 3.682, -4.865], [-4.783, 6.443, -2.917], [-3.188, 3.682, -2.917], [-1.594, 6.443, -2.917], [3.188, 3.682, -2.917], [0.0, 3.682, -2.917], [-3.188, 5.522, -2.277], [-1.594, 2.761, -2.277], [0.0, 5.522, -2.277], [0.0, 0.0, -2.277], [1.594, 2.761, -2.277], [-3.188, 5.522, -0.32], [-1.594, 2.761, -0.32], [0.0, 5.522, -0.32], [0.0, 0.0, -0.32], [1.594, 2.761, -0.32], [-4.783, 6.443, 0.32], [-3.188, 3.682, 0.32], [-1.594, 6.443, 0.32], [3.188, 3.682, 0.32], [0.0, 3.682, 0.32], [-4.783, 6.443, 2.277], [-3.188, 3.682, 2.277], [-1.594, 6.443, 2.277], [3.188, 3.682, 2.277], [0.0, 3.682, 2.277], [-3.188, 5.522, 2.917], [-1.594, 2.761, 2.917], [0.0, 5.522, 2.917], [0.0, 0.0, 2.917], [1.594, 2.761, 2.917], [-3.19, 5.523, 4.866], [-1.592, 2.762, 4.865], [0.004, 5.522, 4.867], [-0.0, 0.006, 4.867], [1.594, 2.765, 4.865], [-4.782, 6.451, 5.507], [-3.183, 3.681, 5.507], [-1.593, 6.446, 5.491], [3.186, 3.685, 5.512], [-0.0, 3.68, 5.512], [-1.596, 6.446, 7.434], [-3.176, 3.679, 7.459], [1.595, 0.937, 7.459], [0.001, 3.679, 7.464], [3.184, 3.689, 7.465], [-3.19, 5.525, 8.068], [4.784, 2.763, 8.068], [-0.0, 5.528, 8.068], [1.593, 2.777, 8.132], [-1.584, 2.757, 8.134], [-1.578, 8.253, 10.008], [-0.023, 5.558, 10.007], [-3.169, 5.538, 10.019], [1.592, 2.8, 10.102], [-1.566, 2.746, 10.104], [1.584, 0.93, 10.634], [-3.191, 3.675, 10.635], [-1.606, 6.441, 10.661], [-0.005, 3.735, 10.742], [3.228, 3.657, 10.743], [-4.623, 6.459, 12.566], [-3.104, 3.822, 12.566], [3.636, 3.061, 12.564], [-0.305, 4.388, 12.563], [-2.076, 6.161, 12.594], [0.722, 5.454, 14.401], [0.293, 0.667, 14.388], [2.713, 2.025, 14.469], [-1.683, 4.125, 14.453], [0.536, 3.038, 14.72], [-1.883, 1.728, 14.72], [-3.887, 5.132, 14.799], [-1.444, 6.543, 14.855], [-0.672, 2.377, 16.89], [3.911, 2.738, 16.695], [-2.696, 5.836, 16.895], [-2.858, 3.417, 16.689], [1.711, 3.773, 16.862], [1.505, 1.355, 16.697], [-5.055, 4.451, 16.941], [-0.478, 4.795, 16.688], [-1.665, 4.112, 18.805], [-1.867, 1.702, 18.952], [2.707, 2.066, 18.781], [-3.85, 5.158, 18.975], [0.725, 5.496, 18.779], [0.519, 3.081, 18.954], [0.334, 0.654, 18.835], [-1.484, 6.524, 18.963], [-2.656, 5.829, 21.084], [-2.867, 3.424, 20.946], [1.718, 3.774, 21.037], [1.522, 1.365, 20.956], [-5.07, 4.485, 21.04], [-0.472, 4.809, 20.944], [-0.672, 2.394, 21.086], [3.902, 2.738, 20.953]]}}], "notes_on_the_results": {"notes": ["the search could add or remove atoms at the chemical potentials given, as if from a reservoir, and the interface energy includes what that gained; had the two crystals been their only source, with pure elements left over, the same cells would give 1.43 J/m², or less if those elements reacted in turn"]}, "run_times": ["structure search with the learned potential PET-MAD, 5 runs (109 to 225 atoms): 428 to 1,222 s each on 16 vCPUs (AMD EPYC, Intel Xeon).", "r²SCAN relaxation in our DFT code, 3 runs (143 to 225 atoms): 306 to 426 s each on 16 vCPUs (AMD EPYC).", "r²SCAN single point in our DFT code (198 atoms): 1,391 s on 16 vCPUs (AMD EPYC).", "r²SCAN single point in our DFT code, 2 runs (143 to 225 atoms): 208 to 218 s each on 16 vCPUs (AMD EPYC)."]}